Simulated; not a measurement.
{"subject": "A step of wet etching: the Si–O bond of Si(OH)F₂–OH, attacked in water by F⁻ with NH₄⁺, with 3 further water molecules", "context": "The molecule can be a dissolved product of etching. The etchant is met in ammonium fluoride. Clusters and etchants are crossed systematically, so this needn't be a workable etch, and one step's rate isn't a film's etch rate.", "cluster_smiles": "O[Si:1](F)(F)[OH:2]", "etchant_smiles": "[F-:3].[NH4+]", "numbered_atoms": "1 is the centre, 2 leaves it, and 3 or an atom like it attacks. Protons on N, O, S and halogens are free to move, so the names are of the starting forms.", "total_charge": 0, "method": {"search": "A learned potential (OrbMol-v2), with a correction for the solvent that we fitted to DFT, searched at random for the complexes, intermediates and saddles, with protons passing directly or by way of the other molecules. It kept only paths on which the named etchant breaks the named bond, though a water may bind the centre too, and which leave the cluster's other bonds whole. So an attack by another of the molecules, on another bond or on a capping group may be faster. Most of that search ran on a quicker network that we taught to copy the potential, which then refined the lowest. All structures are closed shells, so no path by way of radicals, or of the solid's own electrons and holes, was searched.", "structures_and_vibrations": "B3LYP-D4 in PySCF, in a C-PCM continuum of water with SMD's radii (but at least 2 Å for metals), then converged the lowest candidates, followed each saddle downhill to both its ends by relaxations in short steps, and gave the vibrations, by differences of its forces. Its basis is def2-SVP on H to F, and def2-TZVP on heavier atoms without the main groups' f functions, with diffuse functions on N, chalcogens and halogens. Every structure, vibration and energy here is from DFT or beyond. ", "energies": "Final energies are single points by PySCF, in the def2-TZVPD basis with density fitting, in SMD's continuum of water at 25 °C, with SMD18's radii for Br and I and at least 2 Å for each metal. Elements past Kr have def2's scalar-relativistic core potentials, and there is no other relativity, no spin–orbit coupling and no counterpoise correction. The second continuum is C-PCM, with 1.2 times the van der Waals radii (1.32 Å for H, and at least 2.4 Å for metals) and no surface tensions. The values in a vacuum are on the same structures. There most ions with two or more negative charges don't bind their last electrons, which only the basis holds in. CCSD(T) is a composite estimate of its basis limit in a vacuum, with ωB97M-V's solvation energy added: Hartree–Fock in quadruple zeta, MP2's correlation extrapolated from triple and quadruple zeta (both by PySCF), and Psi4's DLPNO-CCSD(T) less its local MP2 in triple zeta, with its normal cut-offs, but for a tight one on pairs and looser ones on triples. The bases are jun-cc-pV(n+d)Z for H, B to F and Al to Cl, cc-pwCVnZ for the d block, and aug-cc-pwCVnZ less its highest diffuse shell for the heavier p block, with core potentials from Cu on. The d block's outer cores and the heavier p block's d shells are correlated, and other cores are frozen. On 14 small reactions of ours, the local approximation was 0.014 eV (0.6% of their mean size) from canonical CCSD(T) on average, and at most 0.04 eV (3%), and bound every complex a little too weakly.", "charges_and_bond_orders": "Charges, Wiberg's bond orders (both in intrinsic atomic orbitals) and frontier levels are ωB97M-V's in SMD. Atoms are numbered by their lines in that point's own structure, and angles are in degrees.", "free_energies": "A free energy adds to each method's energy the zero-point and thermal terms of a rigid rotor and harmonic oscillator, with Grimme's free-rotor entropy for soft modes, at 1 mol/L. Each state is the lowest arrangement that was found for it, with no symmetry number or entropy of conformers, so values are for one bond. Changes of conformer and of hydrogen bonds, the moves of protons away from an intermediate's centre or within the reactants' and products' complexes, and a metal's uptake of water are all taken to be fast.", "barriers_and_rates": "The barrier is the largest rise in free energy along the path, from the separate reactants, their complex, or any intermediate that is reached before that rise's top. B3LYP-D4, with estimated thermal terms, judges which minima off the path are so reached. But where such a minimum seemed deep enough to raise the barrier, and its way in lay within about 30 kJ/mol of that top, ωB97M-V at 25 °C settles it for all methods. Every method's barrier is along the path that is lowest by ωB97M-V, which needn't be its own lowest. Rates are Eyring's, with no tunnelling or recrossing. The continuum is that of pure water at 25 °C at every temperature, which is a rough stand-in for a hot or concentrated bath, and its own entropy is counted in the energy. Bringing molecules together costs a gas's entropy here, so a barrier from the separate reactants probably grows too fast with temperature, by roughly 15 kJ/mol in 100 K, and these rates give no reliable activation energy."}, "known_errors": "These calculations missed their check against measurements, in every method. On 31 measured rates of molecules in water, ωB97M-V's barriers are 13 kJ/mol (17%) off on average, which is over a hundredfold in rate. It orders 49 of 53 clearly different pairs of molecules' rates rightly, but its differences are about as far off as the measured ones are large. Against 19 etch rates of Si, Ge and their compounds, each taken as one site's barrier, it's 27 kJ/mol (30%) off, and orders only 16 of 21 clear pairs rightly, so it doesn't predict selectivities. Its 22 activation energies are 30 kJ/mol (51%) too low on average. No molecule tested an oxidation, fluoride's attack on Si, or any bond of Si or Ge but Si–O, and nothing tested HfO₂, ZrO₂, a low-k film or any III–V compound but AlN. For Si–O bonds, ωB97M-V's barriers are 13 kJ/mol (19%) too high on average for four methylsiloxanes with H₃O⁺ and OH⁻, but 30 (30%) too low against six etch rates of silica. In our own tests, three new searches in place of the one, with an earlier and less thorough way of following them up, moved 102 barriers by 4 kJ/mol (6%) on average, 13 of them by over 10, and by at most 26. Converging and vibrating the structures again in a triple-zeta basis on every atom moved 21 smaller cases' barriers by 1.2 kJ/mol (1.4%) on average, and by at most 4. The forces leave out the grid's response. Adding it, on a finer grid, moved 34 structures' free energies by 0.3 kJ/mol on average (0.4% of a typical barrier), and by at most 3.", "separate_reactants": {"about": "The zero of every level is the cluster alone at 1 mol/L, and the etchant together with its waters at 1 mol/L, each in the continuum. That leaves out the coming together of F⁻ and NH₄⁺ from a dilute bath, whose free energy is −6 kJ/mol by ωB97M-V at 1 mol/L, from three waters round each. The etchant's waters are arranged as in a further search, for forms with fewer hydrogen bonds, whose softer vibrations lower the free energy. ", "cluster": {"centre": "Si2", "centre's_charge": 2.09, "centre's_neighbours": [{"atoms": "Si2–O3", "group": "OH, which leaves", "length_ang": 1.606, "bond_order": 0.8, "charge": -0.91, "hydrogen_bonds_accepted": 0}, {"atoms": "Si2–O1", "group": "OH", "length_ang": 1.606, "bond_order": 0.8, "charge": -0.91, "hydrogen_bonds_accepted": 0, "angle_from_the_leaving_atom": 106}, {"atoms": "Si2–F4", "group": "F", "length_ang": 1.599, "bond_order": 0.64, "charge": -0.58, "hydrogen_bonds_accepted": 0, "angle_from_the_leaving_atom": 112}, {"atoms": "Si2–F5", "group": "F", "length_ang": 1.599, "bond_order": 0.64, "charge": -0.58, "hydrogen_bonds_accepted": 0, "angle_from_the_leaving_atom": 112}], "highest_filled_eV": -12.436, "lowest_empty_eV": 0.574}, "etchant_with_its_waters": {"molecules": "F⁻ + NH₄⁺ + 3 H₂O", "highest_filled_eV": -11.274, "imaginary_modes_counted_as_real_per_cm": ["50i", "33i", "23i", "15i"]}}, "mechanism": "associative: the centre takes a new group, and the bond breaks afterwards", "lowest_path_found": [{"point": "the reactants' complex", "molecules": "SiH₂O₂F₂ + F⁻ + NH₄⁺ + 3 H₂O", "free_energy_at_25_C_kJ_per_mol": {"ωB97M-V": 13.9, "PBE0-D3(BJ)": 3.1, "r²SCAN-D4": 3.5, "LC-ωPBE-D3(BJ)": 14.7, "CCSD(T)": 19.1, "ωB97M-V in C-PCM": 3.9}, "energy_without_thermal_terms_by_ωB97M-V_kJ_per_mol": -61.8, "centre": "Si2", "centre's_charge": 2.05, "centre's_neighbours": [{"atoms": "Si2–O5", "group": "OH, which leaves", "length_ang": 1.606, "bond_order": 0.81, "charge": -0.94, "hydrogen_bonds_accepted": 0}, {"atoms": "Si2–O1", "group": "OH", "length_ang": 1.597, "bond_order": 0.84, "charge": -0.96, "hydrogen_bonds_accepted": 0, "angle_from_the_leaving_atom": 118}, {"atoms": "Si2–F3", "group": "F", "length_ang": 1.612, "bond_order": 0.61, "charge": -0.59, "hydrogen_bonds_accepted": 0, "angle_from_the_leaving_atom": 110}, {"atoms": "Si2–F4", "group": "F", "length_ang": 1.602, "bond_order": 0.63, "charge": -0.59, "hydrogen_bonds_accepted": 0, "angle_from_the_leaving_atom": 106}]}, {"point": "saddle 1", "what": "Between the two ends of its descents, Si2–F6 forms.", "unstable_mode_per_cm": "111i", "that_mode_mostly_changes": ["Si2–F6"], "free_energy_at_25_C_kJ_per_mol": {"ωB97M-V": 31.4, "PBE0-D3(BJ)": 30.9, "r²SCAN-D4": 24.9, "LC-ωPBE-D3(BJ)": 38.8, "CCSD(T)": 37.9, "ωB97M-V in C-PCM": 23.3}, "energy_without_thermal_terms_by_ωB97M-V_kJ_per_mol": -49.1, "centre": "Si2", "centre's_charge": 2.03, "centre's_neighbours": [{"atoms": "Si2–O5", "group": "OH, which leaves", "length_ang": 1.607, "bond_order": 0.81, "charge": -0.93, "hydrogen_bonds_accepted": 0}, {"atoms": "Si2–O1", "group": "OH", "length_ang": 1.628, "bond_order": 0.77, "charge": -0.92, "hydrogen_bonds_accepted": 0, "angle_from_the_leaving_atom": 122}, {"atoms": "Si2–F3", "group": "F", "length_ang": 1.61, "bond_order": 0.62, "charge": -0.59, "hydrogen_bonds_accepted": 0, "angle_from_the_leaving_atom": 114}, {"atoms": "Si2–F4", "group": "F", "length_ang": 1.622, "bond_order": 0.59, "charge": -0.61, "hydrogen_bonds_accepted": 0, "angle_from_the_leaving_atom": 101}, {"atoms": "Si2–F6", "group": "F", "length_ang": 2.433, "bond_order": 0.14, "charge": -0.68, "hydrogen_bonds_accepted": 2, "angle_from_the_leaving_atom": 86}]}, {"point": "intermediate 1", "what": "an adduct", "molecules": "SiH₂O₂F₃⁻ + NH₄⁺ + 3 H₂O", "free_energy_at_25_C_kJ_per_mol": {"ωB97M-V": -3.0, "PBE0-D3(BJ)": -1.8, "r²SCAN-D4": -4.5, "LC-ωPBE-D3(BJ)": 4.7, "CCSD(T)": 0.2, "ωB97M-V in C-PCM": -12.8}, "energy_without_thermal_terms_by_ωB97M-V_kJ_per_mol": -90.0, "centre": "Si2", "centre's_charge": 2.0, "centre's_neighbours": [{"atoms": "Si2–O5", "group": "OH, which leaves", "length_ang": 1.677, "bond_order": 0.68, "charge": -0.88, "hydrogen_bonds_accepted": 1}, {"atoms": "Si2–O1", "group": "OH", "length_ang": 1.675, "bond_order": 0.69, "charge": -0.89, "hydrogen_bonds_accepted": 1, "angle_from_the_leaving_atom": 123}, {"atoms": "Si2–F3", "group": "F", "length_ang": 1.713, "bond_order": 0.5, "charge": -0.66, "hydrogen_bonds_accepted": 0, "angle_from_the_leaving_atom": 91}, {"atoms": "Si2–F4", "group": "F", "length_ang": 1.642, "bond_order": 0.59, "charge": -0.61, "hydrogen_bonds_accepted": 0, "angle_from_the_leaving_atom": 118}, {"atoms": "Si2–F6", "group": "F", "length_ang": 1.697, "bond_order": 0.49, "charge": -0.64, "hydrogen_bonds_accepted": 1, "angle_from_the_leaving_atom": 89}]}, {"point": "saddle 2", "what": "Between the two ends of its descents, H14 moves from O8 to O5 and H16 moves from N7 to O8.", "unstable_mode_per_cm": "518i", "that_mode_mostly_changes": ["O8–H14", "O5–H14", "N7–H16"], "free_energy_at_25_C_kJ_per_mol": {"ωB97M-V": 40.4, "PBE0-D3(BJ)": 33.9, "r²SCAN-D4": 26.5, "LC-ωPBE-D3(BJ)": 42.3, "CCSD(T)": 47.1, "ωB97M-V in C-PCM": 31.8}, "energy_without_thermal_terms_by_ωB97M-V_kJ_per_mol": -21.6, "note": "By ωB97M-V, with the thermal terms, it lies under a neighbouring minimum, and so is no barrier from that side.", "centre": "Si2", "centre's_charge": 2.02, "centre's_neighbours": [{"atoms": "Si2–O5", "group": "OH₂, which leaves", "length_ang": 1.703, "bond_order": 0.59, "charge": -0.78, "hydrogen_bonds_accepted": 0}, {"atoms": "Si2–O1", "group": "OH", "length_ang": 1.661, "bond_order": 0.73, "charge": -0.92, "hydrogen_bonds_accepted": 0, "angle_from_the_leaving_atom": 123}, {"atoms": "Si2–F3", "group": "F", "length_ang": 1.64, "bond_order": 0.59, "charge": -0.61, "hydrogen_bonds_accepted": 0, "angle_from_the_leaving_atom": 118}, {"atoms": "Si2–F4", "group": "F", "length_ang": 1.697, "bond_order": 0.51, "charge": -0.65, "hydrogen_bonds_accepted": 0, "angle_from_the_leaving_atom": 88}, {"atoms": "Si2–F6", "group": "F", "length_ang": 1.687, "bond_order": 0.51, "charge": -0.65, "hydrogen_bonds_accepted": 0, "angle_from_the_leaving_atom": 89}], "other_changing_bonds": [{"atoms": "O5–H14", "length_ang": 1.146, "bond_order": 0.47}, {"atoms": "N7–H16", "length_ang": 1.486, "bond_order": 0.29}, {"atoms": "O8–H14", "length_ang": 1.273, "bond_order": 0.36}, {"atoms": "O8–H16", "length_ang": 1.083, "bond_order": 0.57}], "other_imaginary_modes_counted_as_real_per_cm": ["36i"]}, {"point": "intermediate 2", "what": "an adduct", "molecules": "SiH₃O₂F₃ + NH₃ + 3 H₂O", "free_energy_at_25_C_kJ_per_mol": {"ωB97M-V": 47.6, "PBE0-D3(BJ)": 47.6, "r²SCAN-D4": 41.1, "LC-ωPBE-D3(BJ)": 57.0, "CCSD(T)": 50.2, "ωB97M-V in C-PCM": 36.0}, "energy_without_thermal_terms_by_ωB97M-V_kJ_per_mol": -31.4, "centre": "Si2", "centre's_charge": 2.02, "centre's_neighbours": [{"atoms": "Si2–O5", "group": "OH₂, which leaves", "length_ang": 1.876, "bond_order": 0.42, "charge": -0.72, "hydrogen_bonds_accepted": 0}, {"atoms": "Si2–O1", "group": "OH", "length_ang": 1.631, "bond_order": 0.77, "charge": -0.93, "hydrogen_bonds_accepted": 1, "angle_from_the_leaving_atom": 91}, {"atoms": "Si2–F3", "group": "F", "length_ang": 1.63, "bond_order": 0.59, "charge": -0.6, "hydrogen_bonds_accepted": 0, "angle_from_the_leaving_atom": 85}, {"atoms": "Si2–F4", "group": "F", "length_ang": 1.631, "bond_order": 0.59, "charge": -0.6, "hydrogen_bonds_accepted": 0, "angle_from_the_leaving_atom": 85}, {"atoms": "Si2–F6", "group": "F", "length_ang": 1.674, "bond_order": 0.55, "charge": -0.63, "hydrogen_bonds_accepted": 0, "angle_from_the_leaving_atom": 173}]}, {"point": "saddle 3", "what": "Between the two ends of its descents, Si2–O5 breaks and H11 moves from O1 to N7.", "unstable_mode_per_cm": "730i", "that_mode_mostly_changes": ["N7–H11", "O1–H11"], "free_energy_at_25_C_kJ_per_mol": {"ωB97M-V": 52.5, "PBE0-D3(BJ)": 48.5, "r²SCAN-D4": 39.9, "LC-ωPBE-D3(BJ)": 58.3, "CCSD(T)": 58.4, "ωB97M-V in C-PCM": 41.5}, "energy_without_thermal_terms_by_ωB97M-V_kJ_per_mol": -19.0, "centre": "Si2", "centre's_charge": 2.01, "centre's_neighbours": [{"atoms": "Si2–O5", "group": "OH₂, which leaves", "length_ang": 1.948, "bond_order": 0.38, "charge": -0.72, "hydrogen_bonds_accepted": 0}, {"atoms": "Si2–O1", "group": "OH", "length_ang": 1.617, "bond_order": 0.81, "charge": -0.97, "hydrogen_bonds_accepted": 2, "angle_from_the_leaving_atom": 90}, {"atoms": "Si2–F3", "group": "F", "length_ang": 1.628, "bond_order": 0.6, "charge": -0.6, "hydrogen_bonds_accepted": 0, "angle_from_the_leaving_atom": 84}, {"atoms": "Si2–F4", "group": "F", "length_ang": 1.629, "bond_order": 0.6, "charge": -0.6, "hydrogen_bonds_accepted": 0, "angle_from_the_leaving_atom": 84}, {"atoms": "Si2–F6", "group": "F", "length_ang": 1.673, "bond_order": 0.55, "charge": -0.63, "hydrogen_bonds_accepted": 0, "angle_from_the_leaving_atom": 172}], "other_changing_bonds": [{"atoms": "O1–H11", "length_ang": 1.181, "bond_order": 0.45}, {"atoms": "N7–H11", "length_ang": 1.321, "bond_order": 0.41}]}, {"point": "the products' complex", "molecules": "SiOF₃⁻ + NH₄⁺ + 4 H₂O", "free_energy_at_25_C_kJ_per_mol": {"ωB97M-V": 24.7, "PBE0-D3(BJ)": 18.2, "r²SCAN-D4": 19.7, "LC-ωPBE-D3(BJ)": 31.6, "CCSD(T)": 22.8, "ωB97M-V in C-PCM": 12.5}, "energy_without_thermal_terms_by_ωB97M-V_kJ_per_mol": -48.7, "centre": "Si2", "centre's_charge": 2.06, "centre's_neighbours": [{"atoms": "Si2–O5", "group": "OH₂, which leaves", "length_ang": 5.459, "bond_order": 0, "charge": -0.81, "hydrogen_bonds_accepted": 1}, {"atoms": "Si2–O1", "group": "O", "length_ang": 1.555, "bond_order": 1.03, "charge": -1.06, "hydrogen_bonds_accepted": 3}, {"atoms": "Si2–F3", "group": "F", "length_ang": 1.607, "bond_order": 0.62, "charge": -0.59, "hydrogen_bonds_accepted": 0}, {"atoms": "Si2–F4", "group": "F", "length_ang": 1.607, "bond_order": 0.62, "charge": -0.59, "hydrogen_bonds_accepted": 0}, {"atoms": "Si2–F6", "group": "F", "length_ang": 1.606, "bond_order": 0.62, "charge": -0.59, "hydrogen_bonds_accepted": 0}]}], "barrier": {"at_25_C_kJ_per_mol": {"ωB97M-V": 55.5, "PBE0-D3(BJ)": 50.2, "r²SCAN-D4": 45.6, "LC-ωPBE-D3(BJ)": 58.3, "CCSD(T)": 58.4, "ωB97M-V in C-PCM": 54.3}, "range_over_the_methods_kJ_per_mol": 12.8, "that_range_as_percent_of_ωB97M-V's_barrier": 23, "by_ωB97M-V_it_runs": "from intermediate 1 to saddle 3", "its_parts_by_ωB97M-V_kJ_per_mol": {"energy_in_a_vacuum": 50.5, "the_continuum": 20.5, "zero_point_energy": -15.3, "thermal_enthalpy": -0.1, "minus_T_times_entropy": -0.1}, "the_same_rise_by_the_structures'_B3LYP-D4_kJ_per_mol": 51.6}, "rates": [{"celsius": 25, "barrier_by_ωB97M-V_kJ_per_mol": 55.5, "log10_of_the_rate_per_second_with_1_mol_per_L_of_etchant_with_its_parts_together": {"ωB97M-V": 3.1, "PBE0-D3(BJ)": 4.0, "r²SCAN-D4": 4.8, "LC-ωPBE-D3(BJ)": 2.6, "CCSD(T)": 2.6, "ωB97M-V in C-PCM": 3.3}}, {"celsius": 80, "barrier_by_ωB97M-V_kJ_per_mol": 65.0, "log10_of_the_rate_per_second_with_1_mol_per_L_of_etchant_with_its_parts_together": {"ωB97M-V": 3.3, "PBE0-D3(BJ)": 3.9, "r²SCAN-D4": 5.0, "LC-ωPBE-D3(BJ)": 2.4, "CCSD(T)": 2.4, "ωB97M-V in C-PCM": 4.8}}], "another_path": {"mechanism": "associative: the centre takes a new group, and the bond breaks afterwards", "points": ["the reactants' complex", "saddle 1", "intermediate 1", "saddle 2", "intermediate 2", {"point": "saddle 4", "what": "Between the two ends of its descents, H11 moves from O1 to N7.", "unstable_mode_per_cm": "744i", "that_mode_mostly_changes": ["O1–H11", "N7–H11"], "free_energy_at_25_C_kJ_per_mol": {"ωB97M-V": 53.1, "PBE0-D3(BJ)": 49.2, "r²SCAN-D4": 39.7, "LC-ωPBE-D3(BJ)": 59.4, "CCSD(T)": 58.7, "ωB97M-V in C-PCM": 42.1}, "energy_without_thermal_terms_by_ωB97M-V_kJ_per_mol": -19.7, "note": "By ωB97M-V, with the thermal terms, it lies under a neighbouring minimum, and so is no barrier from that side.", "centre": "Si2", "centre's_charge": 2.0, "centre's_neighbours": [{"atoms": "Si2–O5", "group": "OH₂, which leaves", "length_ang": 1.934, "bond_order": 0.38, "charge": -0.72, "hydrogen_bonds_accepted": 0}, {"atoms": "Si2–O1", "group": "O", "length_ang": 1.605, "bond_order": 0.86, "charge": -1.0, "hydrogen_bonds_accepted": 2, "angle_from_the_leaving_atom": 92}, {"atoms": "Si2–F3", "group": "F", "length_ang": 1.635, "bond_order": 0.58, "charge": -0.61, "hydrogen_bonds_accepted": 0, "angle_from_the_leaving_atom": 84}, {"atoms": "Si2–F4", "group": "F", "length_ang": 1.635, "bond_order": 0.58, "charge": -0.61, "hydrogen_bonds_accepted": 0, "angle_from_the_leaving_atom": 84}, {"atoms": "Si2–F6", "group": "F", "length_ang": 1.682, "bond_order": 0.54, "charge": -0.64, "hydrogen_bonds_accepted": 0, "angle_from_the_leaving_atom": 170}], "other_changing_bonds": [{"atoms": "O1–H11", "length_ang": 1.237, "bond_order": 0.39}, {"atoms": "N7–H11", "length_ang": 1.26, "bond_order": 0.46}]}, {"point": "intermediate 3", "what": "an adduct", "molecules": "SiH₂O₂F₃⁻ + NH₄⁺ + 3 H₂O", "free_energy_at_25_C_kJ_per_mol": {"ωB97M-V": 59.5, "PBE0-D3(BJ)": 57.6, "r²SCAN-D4": 48.7, "LC-ωPBE-D3(BJ)": 66.6, "CCSD(T)": 64.9, "ωB97M-V in C-PCM": 49.6}, "energy_without_thermal_terms_by_ωB97M-V_kJ_per_mol": -20.5, "centre": "Si2", "centre's_charge": 1.98, "centre's_neighbours": [{"atoms": "Si2–O5", "group": "OH₂, which leaves", "length_ang": 1.99, "bond_order": 0.35, "charge": -0.72, "hydrogen_bonds_accepted": 0}, {"atoms": "Si2–O1", "group": "O", "length_ang": 1.59, "bond_order": 0.92, "charge": -1.06, "hydrogen_bonds_accepted": 2, "angle_from_the_leaving_atom": 93}, {"atoms": "Si2–F3", "group": "F", "length_ang": 1.636, "bond_order": 0.58, "charge": -0.61, "hydrogen_bonds_accepted": 0, "angle_from_the_leaving_atom": 83}, {"atoms": "Si2–F4", "group": "F", "length_ang": 1.636, "bond_order": 0.58, "charge": -0.61, "hydrogen_bonds_accepted": 0, "angle_from_the_leaving_atom": 83}, {"atoms": "Si2–F6", "group": "F", "length_ang": 1.686, "bond_order": 0.53, "charge": -0.64, "hydrogen_bonds_accepted": 0, "angle_from_the_leaving_atom": 168}]}, {"point": "saddle 5", "what": "Between the two ends of its descents, Si2–O5 breaks.", "unstable_mode_per_cm": "144i", "that_mode_mostly_changes": ["Si2–O5"], "free_energy_at_25_C_kJ_per_mol": {"ωB97M-V": 59.1, "PBE0-D3(BJ)": 59.0, "r²SCAN-D4": 50.6, "LC-ωPBE-D3(BJ)": 68.5, "CCSD(T)": 63.9, "ωB97M-V in C-PCM": 48.4}, "energy_without_thermal_terms_by_ωB97M-V_kJ_per_mol": -18.8, "note": "By ωB97M-V, with the thermal terms, it lies under a neighbouring minimum, and so is no barrier from that side.", "centre": "Si2", "centre's_charge": 1.99, "centre's_neighbours": [{"atoms": "Si2–O5", "group": "OH₂, which leaves", "length_ang": 2.194, "bond_order": 0.26, "charge": -0.74, "hydrogen_bonds_accepted": 0}, {"atoms": "Si2–O1", "group": "O", "length_ang": 1.577, "bond_order": 0.96, "charge": -1.06, "hydrogen_bonds_accepted": 2, "angle_from_the_leaving_atom": 90}, {"atoms": "Si2–F3", "group": "F", "length_ang": 1.624, "bond_order": 0.6, "charge": -0.6, "hydrogen_bonds_accepted": 0, "angle_from_the_leaving_atom": 80}, {"atoms": "Si2–F4", "group": "F", "length_ang": 1.624, "bond_order": 0.6, "charge": -0.6, "hydrogen_bonds_accepted": 0, "angle_from_the_leaving_atom": 80}, {"atoms": "Si2–F6", "group": "F", "length_ang": 1.665, "bond_order": 0.55, "charge": -0.63, "hydrogen_bonds_accepted": 0, "angle_from_the_leaving_atom": 168}], "other_imaginary_modes_counted_as_real_per_cm": ["13i"]}, "the products' complex"], "barrier_at_25_C_kJ_per_mol": {"ωB97M-V": 62.5, "PBE0-D3(BJ)": 60.7, "r²SCAN-D4": 55.1, "LC-ωPBE-D3(BJ)": 68.5, "CCSD(T)": 64.9, "ωB97M-V in C-PCM": 62.5}}, "net_reaction": {"about": "That bond's reaction with the neutral reagent, between separate molecules in the continuum with no explicit water, each at 1 mol/L but for water, which is pure. Against eight measured equilibria, ωB97M-V's net reactions are 28 kJ/mol (109%) too favourable for the four in which HF replaces a borate's OH, and 6 (47%) off on average for the rest. Against the NBS tables (Wagman et al., J. Phys. Chem. Ref. Data 11, Suppl. 2, 1982), ωB97M-V in SMD hydrates a lone HF 14 kJ/mol (43%) too weakly, and a water 4 kJ/mol (16%) too strongly, which by itself makes the side with HF too high.", "smiles": "F + O[Si](O)(F)F >> O + O[Si](F)(F)F", "free_energy_at_25_C_kJ_per_mol": {"ωB97M-V": -19.9, "PBE0-D3(BJ)": -18.9, "r²SCAN-D4": -22.8, "LC-ωPBE-D3(BJ)": -18.0, "CCSD(T)": -22.4, "ωB97M-V in C-PCM": -17.2}, "energy_without_thermal_terms_by_ωB97M-V_kJ_per_mol": -29.2}, "other_saddles_or_held_points": {"about": "These are the structures' own B3LYP-D4 energies, with no thermal terms, above the reactants' complex. None is on the paths above.", "list": [{"between": ["the products' complex", "intermediate 1"], "is_a_saddle": true, "energy_kJ_per_mol": 82.1, "changing_bonds_ang": ["O–H 1.44", "O–H 1.44", "O–H 1.06", "O–H 1.17", "O–H 1.25", "O–H 1.06"]}]}, "starts_in_the_search": 9200, "series": ["Si–OH, with OH or F on the centre, in which what changes is the number of F groups on the centre", "Si(OH)F₂–OH with each etchant"], "structures_ang": {"the separate cluster": ["O 0.055 1.149 -0.983", "Si -0.096 0.006 0.135", "O 0.892 -1.186 -0.295", "F 0.244 0.556 1.598", "F -1.608 -0.497 0.266", "H -0.466 1.967 -0.954", "H 0.980 -1.995 0.233"], "the reactants' complex": ["O -1.602 -0.021 1.948", "Si -2.132 -0.972 0.781", "F -2.558 -0.089 -0.498", "F -3.504 -1.636 1.276", "O -1.198 -2.189 0.307", "F 0.241 1.574 1.556", "N -0.111 2.215 -1.000", "O 1.313 -1.716 -0.329", "O 0.476 -0.140 -2.430", "O 2.346 0.062 1.373", "H -0.834 0.649 1.802", "H -0.229 -2.043 0.089", "H 0.037 2.006 0.026", "H 0.087 1.353 -1.566", "H 0.513 2.972 -1.297", "H -1.081 2.508 -1.155", "H 1.903 -2.475 -0.451", "H 1.757 -1.110 0.331", "H 0.802 -0.759 -1.735", "H -0.327 -0.556 -2.779", "H 1.561 0.664 1.500", "H 2.540 -0.296 2.253"], "saddle 1": ["O -2.119 -0.143 2.535", "Si -2.087 -0.681 0.999", "F -2.409 0.443 -0.107", "F -3.481 -1.511 0.973", "O -1.046 -1.799 0.499", "F -0.145 0.766 1.230", "N -0.037 2.022 -1.077", "O 1.444 -1.557 -0.461", "O 0.540 -0.224 -2.699", "O 2.380 0.264 1.284", "H -1.343 0.427 2.694", "H -0.113 -1.626 0.205", "H -0.095 1.582 -0.113", "H 0.129 1.259 -1.773", "H 0.733 2.696 -1.118", "H -0.914 2.505 -1.296", "H 1.924 -2.398 -0.504", "H 1.952 -0.971 0.161", "H 0.888 -0.772 -1.956", "H -0.259 -0.685 -2.997", "H 1.411 0.493 1.375", "H 2.647 -0.089 2.146"], "intermediate 1": ["O -1.400 -0.279 1.807", "Si -0.620 1.202 1.851", "F -2.118 2.034 1.876", "F -0.256 1.852 3.314", "O -0.144 2.034 0.475", "F 0.873 0.396 1.852", "N 1.885 -1.373 -0.088", "O -0.973 -0.771 -2.513", "O -0.792 -2.200 -0.134", "O 1.084 0.855 -1.647", "H -2.366 -0.207 1.824", "H 2.658 -2.016 -0.281", "H 1.985 -0.943 0.840", "H -0.808 2.662 0.151", "H 1.847 -0.603 -0.787", "H -0.973 -1.729 -0.981", "H -1.773 -0.237 -2.634", "H -0.261 -0.122 -2.298", "H 0.957 -1.863 -0.112", "H -1.042 -1.556 0.566", "H 1.548 1.508 -2.191", "H 0.689 1.356 -0.889"], "saddle 2": ["O 3.061 1.286 -1.712", "Si 2.187 0.021 -1.085", "F 2.967 -1.349 -0.634", "F 2.313 0.611 0.501", "O 0.495 0.067 -0.900", "F 1.963 -0.607 -2.635", "N -0.072 -0.468 3.091", "O -0.869 0.749 0.974", "O -1.350 -0.761 -2.510", "O -3.101 -0.135 -0.510", "H 3.374 1.918 -1.049", "H -0.139 -0.259 -1.625", "H 0.379 -1.351 2.835", "H -0.102 0.423 0.012", "H 0.620 0.077 3.612", "H -0.545 0.257 1.883", "H -2.411 0.167 0.123", "H -0.823 1.707 1.127", "H -1.509 -0.194 -3.279", "H -2.090 -0.569 -1.878", "H -3.521 -0.897 -0.083", "H -0.828 -0.695 3.742"], "intermediate 2": ["O -0.207 -0.670 -0.513", "Si 0.364 -1.690 0.625", "F 1.958 -2.027 0.698", "F -0.591 -2.179 1.853", "O 0.781 -0.240 1.740", "F 0.063 -3.104 -0.220", "N -1.148 -1.528 -2.828", "O -1.244 1.390 2.140", "O -0.270 2.029 -0.364", "O 2.277 1.595 0.598", "H -0.570 -1.054 -1.405", "H 1.449 0.413 1.358", "H -0.438 -2.014 -3.382", "H -1.932 -2.176 -2.724", "H -0.008 0.333 2.001", "H -1.483 -0.748 -3.398", "H -1.067 1.854 1.290", "H -1.103 2.053 2.834", "H -0.293 1.050 -0.527", "H -0.636 2.448 -1.157", "H 2.611 2.269 1.210", "H 1.485 1.995 0.170"], "saddle 3": ["O 0.158 -0.412 -0.497", "Si -0.119 -1.543 0.624", "F 1.102 -2.496 1.125", "F -1.482 -1.559 1.516", "O 0.517 -0.332 2.010", "F -0.712 -2.732 -0.393", "N -0.163 -0.872 -2.935", "O -1.184 1.618 2.451", "O -1.152 1.978 -0.243", "O 2.341 0.956 0.465", "H 0.002 -0.656 -1.642", "H 1.332 0.139 1.698", "H 0.136 -0.069 -3.495", "H 0.378 -1.684 -3.246", "H -0.133 0.404 2.248", "H -1.145 -1.055 -3.156", "H -0.780 2.374 2.904", "H -1.255 1.886 1.498", "H -0.686 1.116 -0.386", "H -2.018 1.868 -0.664", "H 3.183 0.523 0.258", "H 1.681 0.548 -0.142"], "the products' complex": ["O -0.792 0.009 1.071", "Si -1.789 -0.503 2.148", "F -3.214 0.240 2.155", "F -2.176 -2.058 2.024", "O 3.060 -0.363 -0.356", "F -1.280 -0.362 3.665", "N 0.455 -1.363 -0.991", "O -0.678 0.292 -3.040", "O -1.341 1.812 -0.860", "O 1.671 0.973 1.589", "H 0.308 -2.374 -1.054", "H 3.691 -0.959 0.074", "H 0.111 -0.891 -1.853", "H -0.069 -0.964 -0.174", "H 2.646 0.153 0.382", "H 1.466 -1.152 -0.856", "H -0.033 0.781 -3.573", "H -0.948 0.919 -2.321", "H -1.189 1.168 -0.119", "H -2.278 2.051 -0.801", "H 0.743 0.656 1.427", "H 1.636 1.933 1.463"], "saddle 4": ["O -0.010 -0.557 -0.686", "Si -1.031 -1.483 0.138", "F -0.484 -2.561 1.238", "F -2.638 -1.181 0.124", "O -1.033 -0.270 1.644", "F -1.219 -2.700 -1.009", "N 0.755 -1.178 -2.979", "O -1.521 2.240 0.886", "O 1.439 0.295 2.457", "O 1.066 1.700 0.130", "H 0.357 -0.884 -1.820", "H -0.126 -0.136 2.049", "H 1.408 -0.478 -3.343", "H 1.233 -2.084 -2.982", "H -1.335 0.656 1.410", "H -0.033 -1.241 -3.630", "H -1.613 2.875 1.613", "H -0.585 2.318 0.585", "H 1.481 0.839 3.258", "H 1.526 0.926 1.704", "H 1.668 2.062 -0.537", "H 0.696 0.843 -0.250"], "intermediate 3": ["O 0.037 -0.553 -0.650", "Si -0.992 -1.484 0.128", "F -0.487 -2.558 1.253", "F -2.600 -1.187 0.103", "O -1.054 -0.261 1.697", "F -1.166 -2.708 -1.018", "N 0.734 -1.193 -3.046", "O -1.522 2.263 0.879", "O 1.436 0.336 2.526", "O 1.057 1.674 0.171", "H 0.429 -0.926 -2.004", "H -0.156 -0.120 2.108", "H 1.400 -0.507 -3.417", "H 1.175 -2.118 -3.061", "H -1.350 0.658 1.447", "H -0.087 -1.215 -3.659", "H -1.602 2.912 1.594", "H -0.578 2.305 0.590", "H 1.466 0.910 3.307", "H 1.507 0.942 1.750", "H 1.666 2.028 -0.493", "H 0.687 0.802 -0.203"], "saddle 5": ["O -0.042 -0.601 -0.647", "Si -1.054 -1.573 0.074", "F -0.567 -2.589 1.242", "F -2.642 -1.242 0.143", "O -1.100 -0.230 1.808", "F -1.240 -2.780 -1.057", "N 0.800 -1.157 -3.046", "O -1.521 2.339 0.895", "O 1.505 0.343 2.509", "O 1.015 1.627 0.139", "H 0.437 -0.933 -2.031", "H -0.187 -0.101 2.167", "H 1.419 -0.410 -3.378", "H 1.319 -2.041 -3.050", "H -1.373 0.679 1.532", "H 0.009 -1.239 -3.693", "H -1.537 3.007 1.597", "H -0.585 2.312 0.583", "H 1.587 0.947 3.262", "H 1.523 0.921 1.709", "H 1.610 1.962 -0.548", "H 0.626 0.758 -0.211"]}, "run_times": ["search by a learned potential (OrbMol-v2) plus a model of solvation, 2 runs (15 to 22 atoms): 397 to 1,251 s each on 16 vCPUs (AMD EPYC).", "convergence of saddles, with the descents to their ends, by B3LYP-D4 in C-PCM water, in PySCF, 6 runs (22 atoms): 269 to 741 s each on 8 vCPUs (AMD EPYC, Intel Xeon).", "relaxation of the lowest candidates by B3LYP-D4 in C-PCM water, in PySCF, 5 runs (22 atoms): 298 to 531 s each on 8 vCPUs (AMD EPYC, Intel Xeon).", "vibrations by B3LYP-D4 in C-PCM water, in PySCF, 10 runs (22 atoms): 362 to 586 s each on 16 vCPUs (AMD EPYC, Intel Xeon).", "def2-TZVPD single points in PySCF, in four functionals in SMD water, and in ωB97M-V also in C-PCM and a vacuum, 16 runs (2 to 22 atoms): 11 to 1,141 s each on 4 vCPUs (AMD EPYC, Intel Xeon).", "search by a learned potential (OrbMol-v2) plus a model of solvation, 4 runs (2 to 7 atoms): 10 to 118 s each on 4 vCPUs (AMD EPYC).", "relaxation of the lowest candidates by B3LYP-D4 in C-PCM water, in PySCF, 5 runs (2 to 15 atoms): 12 to 152 s each on 4 vCPUs (AMD EPYC).", "vibrations by B3LYP-D4 in C-PCM water, in PySCF, 5 runs (2 to 15 atoms): 7 to 250 s each on 4 vCPUs (AMD EPYC)."]}